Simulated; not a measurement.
{"material": "amorphous As₂₇Ge₂₅Te₄₈", "family": "selector and phase-change alloys", "design": {"base": "Te", "second": "Ge", "second_percent": 25, "third": "As", "third_percent": 27, "fourth": null, "fourth_percent": 0}, "nominal_atomic_percent": {"As": 27.0, "Ge": 25.0, "Te": 48.0}, "method": "One cell of this glass, which learned potentials quenched from the melt and DFT then relaxed. One cell's values scatter about the glass's. The melts were cooled under a load, which was chosen to bring six trial glasses near their measured densities. So fast a quench leaves more disorder than a real glass has, and the composition may really crystallise or unmix. VASP then calculated the cells in r²SCAN+rVV10 at one k-point, without spin. A cell counts as relaxed if no force is over 0.15 eV/Å. A learned potential proposes how the ions follow a strain or a field, and directions in which it slides are pinned. That can leave one cell's modulus a fifth too high. The moduli are Voigt's averages, an upper bound. Neighbours are counted within 0.4 Å of the sum of their covalent radii but not across four-membered rings, and their means are over the atoms. The mean bond length averages each kind of bond's median. The formation energy is from the elements' crystals and molecules, whose runs had their own cutoff and k-meshes, with no correction. The electrons' responses are plain r²SCAN's. The spectrum is of independent electrons on a finer mesh, with the empty bands raised by HSE06's shift. Tauc's line is fitted where α is 100,000 to 400,000 per cm. The index is at 1550 nm, from that spectrum alone. The index leaves out the defects' absorption, below the Tauc gap or under 0.25 eV in r²SCAN. A nearly gapless cell's index can be a fifth from the others'.", "check_against_measurements": {"summary": "Against measurements on chalcogenide films and glasses, this method's mean error, and its root-mean-square error in a change, were: density 3% low and 4% (32 cases, and 1 with no value); Young's modulus 14% low and 20% (32 cases); index 7% high and 11% (18 cases); dielectric constant κ 4% high and 24% (8 cases, and 2 with no value); Tauc gap 22% low and 29% (27 cases). Over amorphous materials of all sorts, they were 1% high and 2% for 50 bond lengths, and 1% high and 13% for 53 coordination numbers. Between like materials the Tauc gap did no better than predicting no change. There were too few cases to judge dielectric constant κ. No formation energy or thermal conductivity was compared.", "properties": {"density": {"bar": "met", "least_change_taken_as_resolved": "10%"}, "Young's modulus": {"bar": "missed, with an error in a change of 20%, against a bar of 13% and 44% for predicting no change", "least_change_taken_as_resolved": "22%"}, "refractive index": {"bar": "missed, with an error in a change of 11%, against a bar of 3.5% and 22% for predicting no change", "least_change_taken_as_resolved": "13%"}, "mean bond length": {"bar": "missed, with an error in a change of 2.7% among films, against a bar of 2% and 22% for predicting no change", "least_change_taken_as_resolved": "4%"}, "mean coordination number": {"bar": "missed, with an error in a change of 13% (15% among films), against a bar of 10% and 69% for predicting no change", "least_change_taken_as_resolved": "17%"}}, "failed": {"Tauc gap, between like materials": "an error in a change of 29%, against a bar of 9% and 24% for predicting no change"}}, "atoms_in_the_cell": {"As": 26, "Ge": 24, "Te": 46}, "density_g_per_cm3": 5.305, "youngs_modulus_gpa": 26.223, "mean_coordination": 2.812, "mean_bond_length_angstrom": 2.611, "formation_energy_ev_per_atom": 0.077, "refractive_index": 4.768, "tauc_gap_ev": 0.434, "bulk_modulus_gpa": 19.016, "shear_modulus_gpa": 10.322, "hse06_gap_between_levels_at_gamma_ev": 0.674, "failures": ["It gave no response to a field. Its ε∞ was very uneven or far too large, as a level in the gap can make it, and is left out."], "structure_from_the_learned_potential": {"cubic_cell_side_angstrom": 14.397, "positions_angstrom": {"As": [[12.809, 7.672, 11.407], [12.902, 8.569, 3.387], [10.046, 10.865, 14.332], [2.726, 1.887, 6.432], [1.515, 7.216, 12.831], [2.539, 4.076, 10.6], [2.746, 12.062, 0.865], [8.936, 7.027, 9.726], [13.092, 10.83, 12.312], [1.851, 9.31, 11.514], [1.014, 13.311, 5.256], [6.201, 11.088, 0.426], [13.615, 2.087, 6.363], [2.328, 8.006, 0.666], [13.777, 13.849, 0.394], [13.973, 9.589, 10.382], [0.277, 4.436, 11.599], [13.06, 3.982, 9.741], [0.069, 2.309, 12.833], [0.853, 10.417, 13.524], [0.955, 1.318, 4.767], [7.958, 11.498, 13.187], [5.057, 7.463, 10.76], [7.334, 8.559, 8.572], [0.911, 2.554, 8.113], [4.508, 11.536, 6.629]], "Ge": [[12.031, 2.218, 12.626], [10.395, 8.394, 11.27], [8.595, 0.061, 8.86], [12.125, 0.19, 6.917], [3.488, 5.954, 11.941], [8.898, 0.382, 11.345], [10.807, 2.139, 0.335], [4.728, 13.125, 8.528], [1.132, 4.751, 7.033], [4.681, 7.372, 0.387], [7.668, 5.801, 3.255], [1.132, 6.217, 1.858], [3.395, 12.739, 4.761], [6.807, 6.542, 5.507], [5.751, 2.467, 10.175], [7.704, 13.969, 13.404], [13.173, 6.43, 9.314], [1.089, 12.618, 7.643], [11.077, 5.532, 5.979], [7.994, 10.81, 9.284], [5.657, 9.639, 4.329], [14.231, 3.462, 0.609], [11.195, 4.521, 2.655], [13.277, 12.226, 4.215]], "Te": [[13.219, 5.902, 0.643], [11.331, 13.926, 4.528], [7.409, 4.648, 7.273], [13.608, 4.806, 5.119], [4.852, 13.279, 14.296], [8.158, 2.921, 11.141], [3.201, 4.361, 5.517], [11.529, 0.155, 11.236], [4.414, 7.596, 5.76], [12.769, 10.031, 5.572], [6.167, 0.916, 7.92], [3.76, 2.081, 11.895], [8.998, 12.293, 7.352], [6.536, 8.099, 2.113], [5.601, 4.162, 3.0], [9.609, 14.332, 0.887], [9.629, 4.453, 0.442], [7.242, 6.299, 11.615], [13.339, 11.567, 1.668], [9.337, 3.034, 4.248], [0.442, 12.787, 12.388], [9.486, 10.606, 2.529], [0.683, 7.311, 4.248], [5.946, 11.915, 10.522], [10.243, 10.944, 10.618], [5.07, 4.624, 8.78], [9.852, 8.275, 13.857], [4.764, 0.329, 3.876], [4.944, 9.139, 12.849], [11.225, 4.477, 11.624], [7.206, 12.148, 2.672], [10.666, 7.076, 3.758], [12.728, 1.963, 2.157], [2.011, 3.763, 1.958], [11.626, 7.589, 7.578], [10.235, 1.776, 7.784], [2.44, 14.056, 9.393], [1.746, 0.016, 1.439], [3.139, 10.663, 3.174], [2.275, 10.318, 7.452], [8.316, 8.692, 6.154], [7.422, 2.131, 2.512], [1.283, 6.837, 8.583], [6.928, 13.512, 5.549], [12.98, 12.474, 8.336], [4.864, 4.954, 13.907]]}}, "structure_relaxed_by_dft": {"cubic_cell_side_angstrom": 14.41, "positions_angstrom": {"As": [[12.882, 7.51, 11.492], [13.047, 8.731, 3.267], [10.042, 10.692, 0.151], [2.655, 1.951, 6.23], [1.475, 7.237, 12.816], [2.453, 4.175, 10.447], [3.237, 12.05, 0.973], [8.918, 6.912, 9.872], [13.128, 10.69, 12.676], [1.841, 9.359, 11.58], [0.932, 13.443, 5.365], [5.942, 11.637, 0.422], [13.5, 2.24, 6.388], [2.22, 8.021, 0.637], [13.875, 13.968, 0.449], [13.876, 9.582, 10.594], [0.235, 4.443, 11.605], [13.153, 4.001, 9.65], [14.402, 2.28, 12.761], [1.08, 10.505, 13.699], [0.748, 1.414, 4.703], [7.923, 11.017, 13.31], [5.074, 7.478, 10.77], [7.381, 8.418, 8.641], [0.955, 2.666, 7.98], [4.456, 11.538, 6.648]], "Ge": [[11.942, 2.24, 12.49], [10.474, 8.232, 11.382], [8.512, 0.045, 8.776], [12.252, 0.166, 7.248], [3.415, 5.982, 11.874], [8.838, 0.319, 11.226], [10.769, 2.104, 0.241], [4.674, 13.088, 8.578], [1.22, 4.874, 6.882], [4.565, 7.431, 0.314], [7.805, 6.048, 3.08], [1.15, 6.216, 1.912], [3.319, 12.814, 4.802], [6.892, 6.565, 5.408], [5.707, 2.408, 10.194], [8.157, 13.443, 13.193], [13.273, 6.451, 9.297], [0.931, 12.566, 7.738], [11.131, 5.595, 5.919], [8.013, 10.697, 9.406], [5.466, 9.711, 4.192], [14.251, 3.362, 0.598], [11.351, 4.624, 2.615], [13.287, 12.374, 4.296]], "Te": [[13.299, 5.824, 0.588], [11.326, 13.986, 4.81], [7.304, 4.388, 6.906], [13.644, 4.774, 5.064], [5.78, 14.151, 13.979], [7.791, 2.611, 11.91], [3.338, 4.441, 5.4], [11.461, 0.067, 11.174], [4.487, 7.582, 5.71], [12.867, 10.126, 5.559], [6.101, 0.875, 7.87], [3.588, 2.17, 11.78], [8.959, 12.218, 7.475], [6.417, 8.295, 1.944], [5.74, 4.356, 2.766], [9.846, 14.132, 0.703], [9.645, 4.462, 0.465], [7.179, 6.319, 11.812], [13.238, 11.75, 1.749], [9.334, 3.571, 4.466], [0.347, 12.728, 12.448], [9.25, 10.379, 2.673], [0.776, 7.568, 4.16], [5.936, 11.878, 10.575], [10.238, 10.793, 10.824], [5.147, 4.613, 8.799], [10.148, 8.059, 14.05], [4.867, 0.33, 3.824], [4.809, 9.207, 12.772], [11.055, 4.318, 11.18], [7.253, 12.293, 2.637], [10.866, 7.179, 3.673], [12.668, 1.873, 2.107], [1.957, 3.708, 2.081], [11.594, 7.571, 7.682], [10.099, 1.754, 7.713], [2.38, 14.074, 9.372], [1.965, 14.311, 1.35], [2.878, 10.697, 3.227], [2.249, 10.341, 7.475], [8.44, 8.627, 6.262], [7.482, 2.22, 2.782], [1.371, 6.899, 8.582], [6.808, 13.537, 5.526], [12.898, 12.069, 8.418], [4.705, 4.958, 13.886]]}}, "run_times": ["melt and quench on a learned NEP in LAMMPS, and an anneal on PET-MAD-S 1.6, 6 runs (96 to 104 atoms): 912 to 1,822 s each on 4 vCPUs (AMD EPYC).", "r²SCAN+rVV10 relaxation in VASP, 6 runs (96 to 104 atoms): 456 to 2,059 s each on 16 vCPUs (AMD EPYC, Intel Xeon).", "r²SCAN response to a field in VASP, 4 runs (96 to 104 atoms): 2,459 to 7,139 s each on 16 vCPUs (AMD EPYC).", "r²SCAN+rVV10 force constants in VASP, 3 runs (96 to 104 atoms): 534 to 995 s each on 16 vCPUs (AMD EPYC).", "r²SCAN+rVV10 elastic constants in VASP, 6 runs (96 to 104 atoms): 917 to 1,441 s each on 16 vCPUs (AMD EPYC, Intel Xeon).", "HSE06 levels in VASP, 4 runs (96 to 104 atoms): 227 to 378 s each on 16 vCPUs (AMD EPYC).", "r²SCAN optical spectrum in VASP, 4 runs (96 to 104 atoms): 601 to 860 s each on 16 vCPUs (AMD EPYC, Intel Xeon)."]}